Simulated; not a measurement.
{"formula": "BeH2Br2", "space_group": "C2/c", "property": "band gap", "method": {"name": "HSE06, without phonons or spin–orbit coupling, but for the values that name the coupling", "program": "dft"}, "notes": ["Coordinates of k are in the reciprocal axes of the conventional cell.", "The remaining notes are on the crystal's structure and ground state.", "The crystal's structure is within 0.1 Å of space group P4_2/mmc."], "structure": {"cell": {"a": 5.033, "b": 5.032, "c": 14.566, "beta": 90.08}, "sites": [["Be", "4e", 0, 0.0009, 0.25], ["H", "8f", 0.1983, 0.3024, 0.9975], ["Br", "8f", 0.2496, 0.249, 0.6601]], "relaxed_in": "r²SCAN+rVV10", "starting_structure": "a calculated one from the Alexandria database"}, "values": {"band_gap_eV": 5.52, "gap_type": "indirect", "valence_top_at": "zone-boundary point k = (0.5, 0.5, 0)", "conduction_bottom_at": "Γ", "least_direct_gap_eV": 5.7, "least_direct_gap_at": "Γ", "band_gap_with_spin_orbit_eV": 5.51}, "ground_state": {"method": "r²SCAN+rVV10", "program": "dft", "energy_above_hull_meV_per_atom": 19, "band_gap_eV": 4.89, "magnetic_order": "none"}, "notes_on_the_results": {"notes": ["The gap with spin–orbit coupling is HSE06's, less the 0.01 eV that the coupling takes from the gap in r²SCAN on this structure."], "on_the_method": {"known_error": "In our tests on ten ionic halides to which it gave 4 to 6 eV, HSE06 was 1.1 to 2.6 eV narrower than the measured band gap."}}, "run_times": {"this_property": ["HSE06 single point with band energies (10 atoms, 32 k-points, bands at 2 k-points): 11 s on 16 vCPUs (Intel Xeon).", "r²SCAN single point, 2 runs (10 atoms): 5 s (50 k-points) and 15 s (256 k-points) on 4 vCPUs (Intel Xeon).", "r²SCAN single point with band energies, 3 runs (10 atoms, 50 k-points): from 6 s (bands at 17 k-points) to 15 s (bands at 78 k-points) on 4 vCPUs (Intel Xeon), summing to 29 s.", "r²SCAN+SOC single point with band energies (10 atoms, 50 k-points, with a search for the band edges over many further k-points): 13 s on 16 vCPUs (Intel Xeon).", "Together these used 9.7 vCPU-minutes.", "Of these, the runs added for a study of the band edges with spin–orbit coupling (methods run: r²SCAN, r²SCAN+SOC) used 6.7 vCPU-minutes.", "A calculation may also rest on runs that weren't added for it."]}}